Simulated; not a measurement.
{"formula": "BaTa2N4", "space_group": "Cc", "property": "infrared spectrum", "method": {"name": "r²SCAN, from the harmonic vibrations at Γ and the Born charges", "program": "dft", "known_error": "In our tests of r²SCAN on 200 measured infrared and Raman lines of 41 crystals, half of the frequencies were within 1.6% and nine in ten within 7%, soft ones worst, but no intensity was compared with a measurement."}, "notes": ["By symmetry, the optical modes are 19A′ + 20A″, seen in both Raman and infrared spectra.", "Only a few kinds of bond are examined in naming a mode's motion, so it may also stretch others.", "The lines are at their harmonic, transverse frequencies. Stability away from Γ wasn't calculated. Intensities are areas, averaged over directions and for a mole of the formula as it's written. A relative one has the largest as 100. Brackets give the direction of the field that is absorbed. Only the main shares of the kinetic energy are given.", "The values leave out spin–orbit coupling.", "The remaining notes are on the crystal's structure and ground state.", "The gap in r²SCAN is typically 20 to 30% too narrow, by our tests."], "caution": "Some of these results are doubtful; see the notes after them.", "values": {"infrared_active_lines": 39, "strongest_line_cm-1": 723, "its_intensity_km_per_mol": 2334, "total_intensity_km_per_mol": 11068, "highest_polar_longitudinal_frequency_cm-1": 972, "lines": [{"frequency_cm-1": 47, "symmetry": "A″ (∥ b)", "relative_intensity": 0, "raman_active": true, "kinetic_energy": "Ba 72%, Ta 24%"}, {"frequency_cm-1": 74, "symmetry": "A′ (⊥ b)", "relative_intensity": 0, "raman_active": true, "kinetic_energy": "Ba 87%"}, {"frequency_cm-1": 75, "symmetry": "A′ (⊥ b)", "relative_intensity": 1, "raman_active": true, "kinetic_energy": "Ta 55%, Ba 35%"}, {"frequency_cm-1": 85, "symmetry": "A″ (∥ b)", "relative_intensity": 0, "raman_active": true, "kinetic_energy": "Ba 96%"}, {"frequency_cm-1": 88, "symmetry": "A′ (⊥ b)", "relative_intensity": 0, "raman_active": true, "kinetic_energy": "Ta 62%, Ba 30%"}, {"frequency_cm-1": 110, "symmetry": "A′ (⊥ b)", "relative_intensity": 1, "raman_active": true, "kinetic_energy": "Ta 58%, Ba 25%, N 18%"}, {"frequency_cm-1": 111, "symmetry": "A″ (∥ b)", "relative_intensity": 0, "raman_active": true, "kinetic_energy": "Ba 51%, Ta 39%"}, {"frequency_cm-1": 127, "symmetry": "A′ (⊥ b)", "relative_intensity": 0, "raman_active": true, "kinetic_energy": "Ba 48%, Ta 37%"}, {"frequency_cm-1": 127, "symmetry": "A″ (∥ b)", "relative_intensity": 0, "raman_active": true, "kinetic_energy": "Ta 48%, Ba 36%, N 15%"}, {"frequency_cm-1": 139, "symmetry": "A″ (∥ b)", "relative_intensity": 0, "raman_active": true, "kinetic_energy": "Ta 75%, N 19%"}, {"frequency_cm-1": 143, "symmetry": "A″ (∥ b)", "relative_intensity": 0, "raman_active": true, "kinetic_energy": "Ta 80%, N 15%"}, {"frequency_cm-1": 159, "symmetry": "A′ (⊥ b)", "relative_intensity": 3, "raman_active": true, "kinetic_energy": "Ta 52%, N 30%, Ba 18%"}, {"frequency_cm-1": 168, "symmetry": "A′ (⊥ b)", "relative_intensity": 0, "raman_active": true, "kinetic_energy": "Ta 83%"}, {"frequency_cm-1": 173, "symmetry": "A″ (∥ b)", "relative_intensity": 0, "raman_active": true, "kinetic_energy": "Ta 74%, N 19%"}, {"frequency_cm-1": 180, "symmetry": "A″ (∥ b)", "relative_intensity": 0, "raman_active": true, "kinetic_energy": "Ta 69%, N 29%"}, {"frequency_cm-1": 209, "symmetry": "A′ (⊥ b)", "relative_intensity": 2, "raman_active": true, "kinetic_energy": "N 63%, Ta 34%"}, {"frequency_cm-1": 261, "symmetry": "A′ (⊥ b)", "relative_intensity": 1, "raman_active": true, "kinetic_energy": "N 91%"}, {"frequency_cm-1": 297, "symmetry": "A″ (∥ b)", "relative_intensity": 3, "raman_active": true, "kinetic_energy": "N 90%"}, {"frequency_cm-1": 303, "symmetry": "A′ (⊥ b)", "relative_intensity": 0, "raman_active": true, "kinetic_energy": "N 95%"}, {"frequency_cm-1": 329, "symmetry": "A″ (∥ b)", "relative_intensity": 4, "raman_active": true, "kinetic_energy": "N 80%, Ta 20%"}, {"frequency_cm-1": 338, "symmetry": "A″ (∥ b)", "relative_intensity": 0, "raman_active": true, "kinetic_energy": "N 69%, Ta 30%"}, {"frequency_cm-1": 349, "symmetry": "A′ (⊥ b)", "relative_intensity": 1, "raman_active": true, "kinetic_energy": "N 98%"}, {"frequency_cm-1": 371, "symmetry": "A″ (∥ b)", "relative_intensity": 0, "raman_active": true, "kinetic_energy": "N 94%"}, {"frequency_cm-1": 459, "symmetry": "A″ (∥ b)", "relative_intensity": 0, "raman_active": true, "kinetic_energy": "N 84%, Ta 16%"}, {"frequency_cm-1": 473, "symmetry": "A′ (⊥ b)", "relative_intensity": 6, "raman_active": true, "kinetic_energy": "N 85%"}, {"frequency_cm-1": 564, "symmetry": "A″ (∥ b)", "relative_intensity": 8, "raman_active": true, "kinetic_energy": "N 89%", "motion": "stretches Ta–N"}, {"frequency_cm-1": 570, "symmetry": "A″ (∥ b)", "relative_intensity": 18, "raman_active": true, "kinetic_energy": "N 92%", "motion": "stretches Ta–N"}, {"frequency_cm-1": 586, "symmetry": "A′ (⊥ b)", "relative_intensity": 18, "raman_active": true, "kinetic_energy": "N 87%", "motion": "stretches Ta–N"}, {"frequency_cm-1": 600, "symmetry": "A″ (∥ b)", "relative_intensity": 13, "raman_active": true, "kinetic_energy": "N 93%", "motion": "stretches Ta–N"}, {"frequency_cm-1": 604, "symmetry": "A′ (⊥ b)", "relative_intensity": 12, "raman_active": true, "kinetic_energy": "N 89%", "motion": "stretches Ta–N"}, {"frequency_cm-1": 631, "symmetry": "A″ (∥ b)", "relative_intensity": 30, "raman_active": true, "kinetic_energy": "N 93%", "motion": "stretches Ta–N"}, {"frequency_cm-1": 634, "symmetry": "A′ (⊥ b)", "relative_intensity": 61, "raman_active": true, "kinetic_energy": "N 93%", "motion": "stretches Ta–N"}, {"frequency_cm-1": 660, "symmetry": "A′ (⊥ b)", "relative_intensity": 45, "raman_active": true, "kinetic_energy": "N 93%", "motion": "stretches Ta–N"}, {"frequency_cm-1": 679, "symmetry": "A′ (⊥ b)", "relative_intensity": 45, "raman_active": true, "kinetic_energy": "N 97%", "motion": "stretches Ta–N"}, {"frequency_cm-1": 695, "symmetry": "A″ (∥ b)", "relative_intensity": 85, "raman_active": true, "kinetic_energy": "N 94%", "motion": "stretches Ta–N"}, {"frequency_cm-1": 723, "symmetry": "A′ (⊥ b)", "relative_intensity": 100, "raman_active": true, "kinetic_energy": "N 94%", "motion": "stretches Ta–N"}, {"frequency_cm-1": 883, "symmetry": "A′ (⊥ b)", "relative_intensity": 3, "raman_active": true, "kinetic_energy": "N 97%", "motion": "stretches Ta–N"}, {"frequency_cm-1": 904, "symmetry": "A″ (∥ b)", "relative_intensity": 9, "raman_active": true, "kinetic_energy": "N 99%", "motion": "stretches Ta–N"}, {"frequency_cm-1": 970, "symmetry": "A″ (∥ b)", "relative_intensity": 0, "raman_active": true, "kinetic_energy": "N 99%", "motion": "stretches Ta–N"}]}, "structure": {"cell": {"a": 8.543, "b": 13.991, "c": 6.14, "beta": 132.33}, "sites": [["Ba", "4a", 0, 0.1111, 0], ["Ta", "4a", 0.0827, 0.4337, 0.7185], ["Ta", "4a", 0.266, 0.2245, 0.7566], ["N", "4a", 0.0222, 0.2399, 0.3421], ["N", "4a", 0.1903, 0.4821, 0.5446], ["N", "4a", 0.2236, 0.3175, 0.9411], ["N", "4a", 0.2824, 0.0967, 0.9079]], "relaxed_in": "r²SCAN", "starting_structure": "a calculated one from the Alexandria database"}, "ground_state": {"method": "r²SCAN", "program": "dft", "energy_above_hull_meV_per_atom": 34, "magnetic_order": "none"}, "notes_on_the_results": {"notes": ["The second strongest line, at 695 cm⁻¹, is 85% as strong as the strongest, so a small error could make them change places.", "The Born charges, as means over directions and each element's atoms, are 2.75 for Ba, 4.40 for Ta and −2.89 for N. A line's dipole needn't follow from the mean Born charges, since their principal values run from 2.13 to 6.34 for Ta and from −6.80 to −0.99 for N.", "The remaining notes are on the crystal's structure and ground state.", "The crystal lies 34 meV per atom above another structure of this formula, one from the Materials Project in space group Pa-3."]}, "run_times": {"this_property": ["r²SCAN DFPT Γ-point phonons, permittivity and Born charges with their ground state (14 atoms, 32 k-points, further k-points of its own for the field's response): 33 s on 16 vCPUs (AMD EPYC)."]}}